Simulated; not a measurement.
{"formula": "FePt4ZnGa2", "space_group": "P4/mmm", "property": "relaxed structure and formation energy", "method": {"name": "r²SCAN", "program": "our DFT code", "known_error": "On magnetic metals in our tests, it missed measured formation enthalpies by 0.08 eV per atom and volumes by 2% on average. Its competing phases and elements may have used any of our builds. Put on one zero, their energies agreed within 0.13 meV per atom in nine of ten, but about one magnetic run in fifty ended in another state."}, "notes": ["A learned potential took the relaxation's first steps, and DFT finished it. No distortion of lower symmetry was looked for, except any that an order of spins or orbitals brings, so the crystal may be unstable against one.", "The values with spin–orbit coupling rest on a further run, with no atom moved and the spins started along c. All the others leave it out. In our tests on six compounds, our DFT code and VASP differed by 0.01 eV per atom on average in the coupling's effect on the formation energy.", "The hull is built from a list of measured and predicted phases of these elements, in the same method. Most of those were relaxed by a learned potential and then loosely by DFT, which in a few left the potential's cell as it was.", "In our tests the cohesive energies of 22 transition metals missed by 0.4 eV per atom on average, and a compound carries its elements' errors in proportion.", "The states at the Fermi level are averaged over about 0.1 eV.", "A label such as Ga1 counts that element's sites, in the structure's order.", "Our list of phases has no other structure of this formula, so none was compared.", "r²SCAN puts the magnetic metals Cr, Fe and Co too low in energy beside many of their compounds, so one that has been made can seem unstable, most of all where that element is among its competing phases. In our tests, the formation energies of CoSb, Co₂P, Zr₂Co, HfCo₂, FeGe, FeSi and Cr₃Si lay about 0.1 to 0.2 eV per atom above measured ones, but those of Pt's alloys with Cr or Fe (CrPt₃, FePt, FePt₃ and Fe₃Pt) lay about as far below.", "r²SCAN can give a metal moments that are too large, or that the real one lacks, and can choose the wrong order."], "structure": {"cell": {"a": 4.544, "c": 5.597}, "sites": [["Fe", "1a", 0, 0, 0], ["Pt", "4i", 0, 0.5, 0.2476], ["Zn", "1d", 0.5, 0.5, 0.5], ["Ga", "1b", 0, 0, 0.5], ["Ga", "1c", 0.5, 0.5, 0]], "relaxed_in": "r²SCAN", "before_relaxation": {"source": "a calculated one from the Open Quantum Materials Database", "space_group": "P4/mmm", "cell": {"a": 4.586, "c": 5.63}, "sites": [["Fe", "1a", 0, 0, 0], ["Pt", "4i", 0, 0.5, 0.2469], ["Zn", "1d", 0.5, 0.5, 0.5], ["Ga", "1b", 0, 0, 0.5], ["Ga", "1c", 0.5, 0.5, 0]]}}, "values": {"formation_energy_eV_per_atom": -0.529, "energy_above_hull_meV_per_atom": 69, "cohesive_energy_eV_per_atom": 4.85, "band_gap_eV": 0.0, "states_at_fermi_level_per_eV_per_atom": 0.27, "unenhanced_sommerfeld_coefficient_mJ_per_K2_per_mol_of_atoms": 0.65, "density_g_per_cm3": 14.96, "volume_Å3_per_atom": 14.45, "magnetic_order": "antiferromagnetic", "kind_of_order_is_decided_in_this_method": true, "net_moment_μB_per_formula_unit": 0.0, "formation_energy_with_spin_orbit_eV_per_atom": -0.497, "band_gap_with_spin_orbit_eV": 0.0, "states_at_fermi_level_with_spin_orbit_per_eV_per_atom": 0.28, "dimensions_of_bonding": 3, "is_polar": false, "nearest_neighbours_Å": {"Fe–Pt": 2.66, "Pt–Ga": 2.66, "Pt–Zn": 2.68}, "neighbours": {"Fe": "8 Pt at 2.66 Å and 2 Ga at 2.80 Å", "Pt": "2 Fe at 2.66 Å, 4 Ga (2 at 2.66 and 2 at 2.68 Å), 2 Zn at 2.68 Å and 2 Pt at 2.77 and 2.83 Å", "Zn": "8 Pt at 2.68 Å and 2 Ga at 2.80 Å", "Ga1": "8 Pt at 2.68 Å and 2 Fe at 2.80 Å", "Ga2": "8 Pt at 2.66 Å and 2 Zn at 2.80 Å"}, "lowest_mixture_of_other_formulas": [{"formula": "PtGa", "space_group": "P6_3/mmc", "share_of_atoms": 0.5, "formation_energy_eV_per_atom": -0.708, "structure_is_from": "Alexandria"}, {"formula": "FePt", "space_group": "P4/mmm", "share_of_atoms": 0.25, "formation_energy_eV_per_atom": -0.341, "structure_is_from": "the Materials Project"}, {"formula": "PtZn", "space_group": "P4/mmm", "share_of_atoms": 0.25, "formation_energy_eV_per_atom": -0.632, "structure_is_from": "the Materials Project"}], "energy_above_that_mixture_meV_per_atom": 69}, "notes_on_the_results": {"notes": ["The formation energy is relative to ferromagnetic bcc Fe, fcc Pt, hcp Zn and α-Ga."]}, "run_times": {"relaxation_and_ground_state": ["The learned potential PET-OMat, first guess at the structure, which DFT may not use (8 atoms): 12 s on 4 vCPUs (AMD EPYC).", "Our DFT code, r²SCAN single point, 10 runs: from 10 s (8 atoms, 72 k-points, spin-polarised) to 41 s (16 atoms, 200 k-points, spin-polarised, light settings) on 4 vCPUs (AMD EPYC), summing to 4.0 min.", "Our DFT code, r²SCAN single point, 4 runs (spin-polarised): from 14 s (16 atoms, 180 k-points, light settings) to 24 s (32 atoms, 98 k-points, light settings) on 16 vCPUs, summing to 70 s.", "Our DFT code, r²SCAN relaxation, 2 runs (spin-polarised): 13 s (8 atoms, 320 k-points, 5 steps) and 21 s (16 atoms, 384 k-points, 4 steps) on 16 vCPUs (AMD EPYC).", "Our DFT code, r²SCAN single point with band energies (16 atoms, 384 k-points, bands at 111 k-points, spin-polarised): 30 s on 16 vCPUs (AMD EPYC).", "Our DFT code, r²SCAN single point with density of states (16 atoms, 147 k-points, 1,176-point k-mesh for the density of states, spin-polarised): 25 s on 16 vCPUs (AMD EPYC).", "Our DFT code, r²SCAN+SOC single point with density of states (16 atoms, 147 k-points, 1,176-point k-mesh for the density of states): 86 s on 16 vCPUs (AMD EPYC).", "Together these used 82 vCPU-minutes."]}}